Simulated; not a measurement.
{"formula": "NiTa2O6", "space_group": "P4_2/mnm", "property": "relaxed structure and ground state", "method": {"name": "PBE", "program": "dft", "in_general": "The crystal is relaxed with density functional theory in a plane-wave PAW code, using PBE, a GGA functional, with spin. DFT starts from a learned potential's guess (PET-MAD or PET-OMat) where that lies near the starting structure, and from the starting structure too where the guess goes far. A few collinear magnetic orders are tried wherever a moment survives, and the relaxation keeps the starting symmetry unless such an order lowers it. All this is at 0 K, for perfectly ordered crystals, without zero-point energy, spin–orbit coupling, a Hubbard U or long-range dispersion forces."}, "values": {"volume_Å3_per_atom": 11.57, "density_g_per_cm3": 8.24, "formation_energy_eV_per_atom": -2.357, "band_gap_eV": 1.46, "least_direct_gap_eV": 1.49, "magnetic_order": "antiferromagnetic", "net_spin_moment_μB_per_formula_unit": 0.0, "largest_atomic_spin_moment_μB": 1.55}, "structure": {"cell": {"a": 4.783, "c": 9.107}, "sites": [["Ni", "2a", 0, 0, 0], ["Ta", "4e", 0, 0, 0.3306], ["O", "4f", 0.3099, 0.3099, 0], ["O", "8j", 0.2968, 0.2968, 0.326]], "relaxed_in": "PBE", "starting_structure": "a measured one from the Crystallography Open Database", "before_relaxation": {"space_group": "P4_2/mnm", "cell": {"a": 4.722, "c": 9.15}, "sites": [["Ni", "2a", 0, 0, 0], ["Ta", "4e", 0, 0, 0.3316], ["O", "4f", 0.307, 0.307, 0], ["O", "8j", 0.297, 0.297, 0.327]]}}, "measured": ["Measured at an unlisted temperature: a = 4.722 Å and c = 9.150 Å (Müller-Buschbaum and Wichmann, Zeitschrift für anorganische und allgemeine Chemie, 1986; COD 2002356). The relaxed volume is 2.1% larger. In the measured cell, the relaxed fractional coordinates put every atom within 0.02 Å of its measured place."], "notes_on_the_results": {"notes": ["Relaxed NiTa₂O₆: space group P4_2/mnm, 18 atoms in the primitive cell, 11.57 Å³ per atom, 8.24 g/cm³", "Neighbours: Ni has 6 O at 2.10 Å [NiO₆ octahedron, angles 82 to 98°]. Ta has 6 O (2 at 1.98 and 4 at 2.01 Å) [TaO₆ octahedron, angles 80 to 96°]. O1 has 2 Ta at 2.01 Å and 1 Ni at 2.10 Å. O2 has 2 Ta at 1.98 and 2.01 Å and 1 Ni at 2.10 Å. The shortest Ni–Ta distance is 3.01 Å and Ta–Ta 3.09 Å.", "Formation energy: −2.357 eV per atom, from ferromagnetic fcc Ni (space group Fm-3m), bcc Ta (space group Im-3m) and O₂ molecules.", "Magnetism: antiferromagnetic, with no net moment. Spins are opposed in half of the Ni–Ni pairs at 4.78 Å and in half at 5.67 Å. The spins form (100) layers 2.4 Å apart, two up and two down. The moments within atomic spheres, whose radii are about 0.4 of each atom's shortest bond and so grow with it, are Ni ±1.55, O1 ±0.03, O2 ±0.05 μB.", "This is the lowest state found from six collinear starts. On the structure relaxed from parallel spins, rougher runs with fewer k-points give the states these energies in meV per Ni, by the share of Ni–Ni pairs that are opposed: this order (half at 4.78 Å and half at 5.67 Å), −13.8; none at 4.78 Å and all at 5.67 Å, −0.2; none at 4.78 Å and half at 5.67 Å, −0.1; parallel, 0; all at 4.78 Å and half at 5.67 Å, +0.4. With the full k-points, and relaxed only where that promised a gain, this state lies 13.6 meV per Ni below parallel spins. This order promised next to none, so its structure is the one to which the parallel start relaxed. The list leaves out the state without moments, which lies at +900.", "Band gap (PBE): 1.46 eV, indirect. The least direct gap is 1.49 eV. That is in the zone of the magnetic cell, which is twice as large as the crystal's primitive cell and folds its bands."]}, "run_times": {"this_calculation": ["PBE single point, 10 runs: from 3 s (18 atoms, 36 k-points, light settings) to 42 s (36 atoms, 18 k-points, spin-polarised, light settings) on 4 vCPUs, summing to 2.8 min.", "PBE single point (36 atoms, 96 k-points, spin-polarised): 27 s on 16 vCPUs (AMD EPYC).", "PBE relaxation (18 atoms, 75 k-points, spin-polarised, 8 steps): 52 s on 4 vCPUs (AMD EPYC).", "PBE single point with band energies, 3 runs (36 atoms, 96 k-points, spin-polarised): from 46 s (bands at 35 k-points) to 71 s (bands at 55 k-points) on 16 vCPUs, summing to 3.1 min.", "Together these used 71 vCPU-minutes."]}}